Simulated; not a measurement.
{"formula": "Na3La2YSe6", "space_group": "C2/m", "property": "orbital make-up of the electronic states", "method": {"name": "r²SCAN+rVV10, with Löwdin's projections of the states", "program": "our DFT code", "known_error": "In our tests on 61 crystals, our DFT code and VASP agreed within 0.05 eV on a centre and 1 point on a share nine times in ten, but another choice of orbitals often changes a share by 10 to 60% of itself, and typically moves a centre by 0.1 eV, or by 0.3 for an early metal's d and 0.7 for a metal's p."}, "notes": ["Our DFT code projects the states on free atoms' orbitals, made orthogonal by Löwdin's method, and our own script averages over energy, so counts and shares are approximate.", "A shell's centre is the mean energy of the middle 80% of its filled states, over all its element's atoms, and its marks are the means around their 10% and 90% points. Its count includes its share of the bonds, so a formally empty shell has one too.", "The shares of the highest filled and the lowest empty state are means over any states that are degenerate with them. Those within 0.3 eV can differ, since a flatter band nearby can outweigh that state.", "The rest of the states lies in shells that aren't named, such as most elements' outer s, or in no orbital, as between the atoms. Most metals' empty p shells aren't projected on, so their neighbours' counts and shares take in part of that weight.", "The d shells of La and Y are wide enough to take in part of the neighbours' states, so their weight in the filled states can be too high.", "The f shell of La is empty in the free atom, so its count is mixed in from other states, and its weight in the filled states depends much on the projection.", "r²SCAN puts the empty f levels of La too low, so their share of the lowest empty states can be too high.", "These states are calculated without spin–orbit coupling, which would split Se 4p.", "The remaining notes are on the crystal's structure and ground state.", "The gap in r²SCAN+rVV10 is typically 20 to 30% too narrow, by our tests."], "values": {"filled_shells": {"La 5d": {"electrons_per_atom": 1.8, "centre_eV": null, "lower_mark_eV": null, "upper_mark_eV": -0.9}, "La 4f": {"electrons_per_atom": 0.2, "centre_eV": -0.79, "lower_mark_eV": -3.5, "upper_mark_eV": -0.2}, "Y 4d": {"electrons_per_atom": 1.7, "centre_eV": null, "lower_mark_eV": null, "upper_mark_eV": -0.9}, "Se 4p": {"electrons_per_atom": 4.9, "centre_eV": -1.33, "lower_mark_eV": -2.4, "upper_mark_eV": -0.4}}, "shares_within_0.3_eV_of_the_valence_band_top_percent": {"Se 4p": 92, "La 4f": 4, "La 5d": 2, "Y 4d": 1, "the rest": 2}, "shares_within_0.3_eV_of_the_conduction_band_bottom_percent": {"La 5d": 55, "Y 4d": 24, "Se 4p": 9, "La 4f": 3, "the rest": 9}, "shares_of_the_highest_filled_state_percent": {"Se 4p": 93, "La 4f": 5, "the rest": 2}, "shares_of_the_lowest_empty_state_percent": {"La 5d": 60, "Y 4d": 23, "Se 4p": 8, "the rest": 9}}, "structure": {"cell": {"a": 18.441, "b": 4.269, "c": 8.456, "beta": 102.3}, "sites": [["Na", "2a", 0, 0, 0], ["Na", "4i", 0.3337, 0, 0.6672], ["La", "4i", 0.3352, 0, 0.171], ["Y", "2c", 0, 0, 0.5], ["Se", "4i", 0.16, 0, 0.5798], ["Se", "4i", 0.168, 0, 0.0796], ["Se", "4i", 0.5004, 0, 0.2673]], "relaxed_in": "r²SCAN+rVV10", "starting_structure": "a calculated one from the Alexandria database"}, "ground_state": {"method": "r²SCAN+rVV10", "program": "our DFT code", "energy_above_hull_meV_per_atom": 8, "magnetic_order": "none"}, "notes_on_the_results": {"notes": ["Part of La 5d lies far down, among the s bands, which pull its lower mark down to −10.5 eV, and can pull its centre too, which comes out at −2.47 eV, so neither is given as a value.", "Part of Y 4d lies far down, among the s bands, which pull its lower mark down to −10.2 eV, and can pull its centre too, which comes out at −2.38 eV, so neither is given as a value.", "Energies are from the valence-band top, and states are counted down to −12 eV, or −17 for La 5d, Y 4d and Se 4p. A shell may have gaps between its marks, so its centre is a mean and needn't be a level. Weight in a distant band can pull a mark far out, and the centre too."]}, "run_times": {"this_property": ["Our DFT code, r²SCAN+rVV10 single point with density of states (12 atoms, 108 k-points, 1,183-point k-mesh for the density of states): 92 s on 16 vCPUs (Intel Xeon)."]}}